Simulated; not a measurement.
{"formula": "BaLaSi2", "space_group": "Cmcm", "property": "surface energy and work function", "of": {"face": "(1 0 0)", "termination": "BaLaSi2, with BaLaSi2 at 2.33 Å beneath it as cut"}, "method": {"name": "r²SCAN on a slab", "program": "dft", "known_error": "In our r²SCAN tests on four faces of Fe and Ni, work functions were 0.25 to 1.0 eV too low, and Fe's mean surface energy matched measurement; other magnets' are untested."}, "notes": ["Those differ slightly, which adds to the error of any difference between the runs, and can by itself fail a check.", "The slab was started in the crystal's magnetic order, and no other was tried at the face.", "The surface stress is rough: in our test on one face of a metal, it went from 0.8 to 1.9 N/m with the mesh and the thickness.", "The cut breaks 15.7 La–Si (3.20 to 3.22 Å), 7.9 Ba–Si (3.44 to 3.45 Å), 3.9 Ba–Ba (4.19 to 4.20 Å) and 3.9 Ba–La (4.18 Å) bonds per nm², for the two new faces together.", "The slab is bare and stoichiometric. A learned potential (PET-OMat) chose its cut and starting positions, from which r²SCAN relaxed it. A reconstruction may have been missed, and no other thickness was tried."], "caution": "The crystal's structure or ground state is in some doubt; see the notes after the results.", "structure": {"cell": {"a": 4.662, "b": 15.072, "c": 6.759}, "sites": [["Ba", "4c", 0, 0.2216, 0.25], ["La", "4c", 0, 0.9518, 0.25], ["Si", "8f", 0, 0.4258, 0.5692]], "relaxed_in": "r²SCAN", "starting_structure": "a calculated one from the Materials Project", "slab": {"atoms": 80, "thickness_A": 11.7, "surface_cell": {"a": 13.52, "b": 16.52, "gamma": 114.2}}}, "values": {"surface_energy_J_per_m2": 0.99, "work_function_eV": 3.05, "tensile_surface_stress_averaged_over_directions_N_per_m": 0.7, "outer_atoms_move_out_from_slab_middle_A": {"Si": -0.18, "La": -0.19, "Ba": {"least": 0.22, "greatest": 0.33}}}, "ground_state": {"method": "r²SCAN", "program": "dft", "energy_above_hull_meV_per_atom": 0, "magnetic_order": "antiferromagnetic"}, "notes_on_the_results": {"notes": ["The remaining notes are on the crystal's structure and ground state.", "Only some starts reach its moments, and DFT often gives such a metal moments that the real one lacks, so this one's may not be real."]}, "run_times": {"this_property": ["The learned potential PET-OMat, first guess at the structure, which DFT may not use (16 atoms): 11 s on 4 vCPUs (AMD EPYC).", "The learned potential PET-OMat, screening and relaxations of candidate slabs, 3 runs (at most 96 atoms): from 35 s (1 face) to 3.8 min (14 faces) on 16 vCPUs, summing to 5.1 min.", "r²SCAN relaxation in a fixed cell, 3 runs (spin-polarised, cell with vacuum): from 86 s (32 atoms, 25 k-points, 5 steps) to 3.6 min (80 atoms, 9 k-points, 5 steps) on 16 vCPUs (AMD EPYC), summing to 7.0 min.", "r²SCAN single point, with its SCF unconverged (32 atoms, 49 k-points, spin-polarised, cell with vacuum): 12 min on 16 vCPUs (AMD EPYC).", "r²SCAN single point (32 atoms, 49 k-points, spin-polarised, cell with vacuum): 23 min on 32 vCPUs (AMD EPYC).", "r²SCAN single point, 4 runs (spin-polarised): from 60 s (16 atoms, 441 k-points) to 3.4 min (48 atoms, 36 k-points, cell with vacuum) on 16 vCPUs (AMD EPYC), summing to 7.3 min.", "r²SCAN single point (80 atoms, 16 k-points, spin-polarised, cell with vacuum): 2.5 min on 32 vCPUs (AMD EPYC).", "Together these used 22 vCPU-hours.", "These runs were for 3 cuts of its faces together."]}}